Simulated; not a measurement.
{"formula": "In6IrCl10", "space_group": "P-1", "property": "relaxed structure and formation energy", "method": {"name": "r²SCAN+rVV10", "program": "dft"}, "notes": ["A learned potential took the relaxation's first steps, and DFT finished it. No distortion of lower symmetry was looked for, except any that an order of spins or orbitals brings, so the crystal may be unstable against one.", "The values with spin–orbit coupling rest on a further run, with no atom moved. All the others leave it out.", "The hull is built from a list of measured and predicted phases of these elements, in the same method. Most of those were relaxed by a learned potential and then loosely by DFT, which in a few left the potential's cell as it was.", "In our tests the cohesive energies of 22 transition metals missed by 0.4 eV per atom on average, and a compound carries its elements' errors in proportion.", "The states at the Fermi level are averaged over about 0.1 eV.", "A label such as In1 counts that element's sites, in the structure's order.", "The formation energy is relative to fcc In, fcc Ir and Cl₂ molecules.", "Our list of phases has no other structure of this formula, so none was compared."], "caution": "Some of these results are doubtful; see the notes after them.", "structure": {"cell": {"a": 7.054, "b": 8.267, "c": 8.755, "alpha": 97.56, "beta": 108.05, "gamma": 99.52}, "sites": [["In", "2i", 0.0533, 0.0212, 0.3093], ["In", "2i", 0.1062, 0.718, 0.9885], ["In", "2i", 0.3855, 0.1549, 0.1386], ["Ir", "1a", 0, 0, 0], ["Cl", "2i", 0.0459, 0.7997, 0.4812], ["Cl", "2i", 0.1969, 0.5321, 0.1909], ["Cl", "2i", 0.3226, 0.6102, 0.8206], ["Cl", "2i", 0.4251, 0.2027, 0.4443], ["Cl", "2i", 0.4238, 0.0858, 0.8279]], "relaxed_in": "r²SCAN+rVV10", "before_relaxation": {"source": "a guess, made by putting other elements into another crystal's structure, and relaxing or resizing it with learned potentials", "space_group": "P-1", "cell": {"a": 7.329, "b": 8.321, "c": 8.789, "alpha": 96.65, "beta": 106.44, "gamma": 102.7}, "sites": [["In", "2i", 0.0563, 0.0273, 0.3084], ["In", "2i", 0.0985, 0.7212, 0.9766], ["In", "2i", 0.3792, 0.1408, 0.1188], ["Ir", "1a", 0, 0, 0], ["Cl", "2i", 0.0419, 0.8056, 0.4809], ["Cl", "2i", 0.1788, 0.5449, 0.1877], ["Cl", "2i", 0.3174, 0.6226, 0.8217], ["Cl", "2i", 0.4135, 0.2055, 0.432], ["Cl", "2i", 0.445, 0.0875, 0.8184]]}}, "values": {"formation_energy_eV_per_atom": -1.16, "energy_above_hull_meV_per_atom": 43, "cohesive_energy_eV_per_atom": 3.31, "band_gap_eV": 0.0, "states_at_fermi_level_per_eV_per_atom": 0.14, "unenhanced_sommerfeld_coefficient_mJ_per_K2_per_mol_of_atoms": 0.34, "density_g_per_cm3": 4.37, "volume_Å3_per_atom": 27.62, "magnetic_order": "none", "list_of_orders": [{"order": "parallel spins", "energy_meV_per_magnetic_atom": 0}, {"order": "no moments", "energy_meV_per_magnetic_atom": 4.0}], "formation_energy_with_spin_orbit_eV_per_atom": -1.156, "band_gap_with_spin_orbit_eV": 0.0, "states_at_fermi_level_with_spin_orbit_per_eV_per_atom": 0.15, "dimensions_of_bonding": 3, "is_polar": false, "nearest_neighbours_Å": {"In–Cl": 2.49, "In–Ir": 2.56}, "neighbours": {"In1": "4 Cl (3 at 2.52 to 2.61 and 1 at 3.13 Å) and 1 Ir at 2.59 Å [InCl₄, all to one side, with angles of 78 to 162°]", "In2": "4 Cl (3 at 2.50 to 2.63 and 1 at 3.23 Å) and 1 Ir at 2.56 Å [InCl₄, all to one side, with angles of 72 to 157°]", "In3": "4 Cl at 2.49 to 2.81 Å and 1 Ir at 2.63 Å [InCl₄, all to one side, with angles of 79 to 168°]", "Ir": "6 In (2 at 2.56, 2 at 2.59 and 2 at 2.63 Å) [octahedron, angles 78 to 102°]", "Cl1, Cl2 and Cl3": "2 In at 2.49 to 2.63 Å (93 to 107° apart)", "Cl4": "2 In at 2.57 and 2.61 Å (78° apart)", "Cl5": "4 In at 2.58 to 3.23 Å"}, "shortest_distances_of_other_pairs_Å": {"In–In": 3.27}, "lowest_mixture_of_other_formulas": [{"formula": "InCl3", "space_group": "C2/m", "share_of_atoms": 0.784, "formation_energy_eV_per_atom": -1.461, "structure_is_by_analogy": true}, {"formula": "IrIn3", "space_group": "Pnma", "share_of_atoms": 0.157, "formation_energy_eV_per_atom": -0.267, "structure_is_from": "the Materials Project"}, {"formula": "IrIn2", "space_group": "Fm-3m", "share_of_atoms": 0.059, "formation_energy_eV_per_atom": -0.257, "structure_is_from": "Alexandria"}], "energy_above_that_mixture_meV_per_atom": 43}, "notes_on_the_results": {"notes": ["Through its 4 Cl, In1 shares an edge with 1 In, and corners with 4 In (In–Cl–In 78 to 165°). Through its 4 Cl, In2 shares edges with 2 In, and corners with 2 In (In–Cl–In 77 to 165°). Through its 4 Cl, In3 shares edges with 2 In, and corners with 4 In (In–Cl–In 77 to 116°). That count leaves out Ir.", "This is the lowest state found from two collinear starts. The list's distances and energies, per magnetic atom, are from rougher runs with fewer k-points, on the structure relaxed from parallel spins. With the two compared states relaxed and with the full k-points, this state lies 5.6 meV per magnetic atom below parallel spins. The atoms that count as magnetic here are 1/3 of the In and 1/5 of the Cl.", "Its Fermi level lies about 0.3 eV below a gap of about 2.1 eV, with 1 hole between them for every 17 atoms.", "In our runs, under 1% of the halogen-rich crystals that began from a measured structure were metals without moments. So the real crystal may distort, split its valences or take moments, and have a gap, though HSE06 seldom opened one in such a metal's own structure."], "on_the_method": {"known_error": "On compounds with a large volume per atom in our tests, it missed measured formation enthalpies by 0.06 eV per atom and volumes by 1.7% on average. Its competing phases and elements may have used any of our builds. Put on one zero, their energies agreed within 0.13 meV per atom in nine of ten, but about one magnetic run in fifty ended in another state."}}, "run_times": {"relaxation_and_ground_state": ["The learned potential PET-MAD, first guess at the structure, which DFT may not use (17 atoms): 15 s on 4 vCPUs (Intel Xeon).", "r²SCAN+rVV10 single point, 6 runs (17 atoms): from 12 s (45 k-points, light settings) to 74 s (210 k-points, spin-polarised) on 16 vCPUs, summing to 2.6 min.", "r²SCAN+rVV10 relaxation, 2 runs (17 atoms, 96 k-points): 81 s (spin-polarised, 8 steps) and 89 s (10 steps) on 16 vCPUs (Intel Xeon).", "r²SCAN+rVV10 single point with band energies (17 atoms, 96 k-points, bands at 294 k-points): 45 s on 16 vCPUs (Intel Xeon).", "r²SCAN+rVV10 single point with density of states (17 atoms, 45 k-points, 360-point k-mesh for the density of states): 11 s on 16 vCPUs (AMD EPYC).", "r²SCAN+rVV10+SOC single point with density of states (17 atoms, 45 k-points, 360-point k-mesh for the density of states): 3.0 min on 16 vCPUs (Intel Xeon).", "Together these used 2.5 vCPU-hours."]}}